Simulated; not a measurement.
{"formula": "Y4In2O", "space_group": "I4/mmm", "property": "surface energy and work function", "of": {"face": "(1 0 1)", "terminations": ["YO, with Y at 0.75 Å beneath it as cut", "Y, with In at 0.86 Å beneath it as cut"]}, "method": {"name": "r²SCAN on a slab", "program": "dft", "known_error": "In our r²SCAN tests, work functions were 0.2 eV too low on average and up to 0.7 (37 faces of 16 crystals), and five elements' mean surface energies within 21% of measurement; compounds' are untested."}, "notes": ["The surface stress is rough: in our test on one face of a metal, it went from 0.8 to 1.9 N/m with the mesh and the thickness.", "The slab's two sides differ, so its energy and stress are their means, and any pair of numbers is in the order of the terminations.", "The slab is bare and stoichiometric. A learned potential (PET-OMat) chose its cut and starting positions, from which r²SCAN relaxed it, with its middle held. A reconstruction may have been missed, and no other thickness was tried."], "caution": "Some of these results are doubtful; see the notes after them.", "values": {"mean_surface_energy_J_per_m2": 1.16, "work_function_eV": [2.47, 3.06], "mean_tensile_surface_stress_averaged_over_directions_N_per_m": 0.5, "outer_atoms_move_out_from_slab_middle_A": [{"Y": 0.07, "O": -0.18}, {"Y": -0.65}]}, "structure": {"cell": {"a": 4.631, "c": 16.449}, "sites": [["Y", "4c", 0, 0.5, 0], ["Y", "4e", 0, 0, 0.1691], ["In", "4e", 0, 0, 0.3619], ["O", "2a", 0, 0, 0]], "relaxed_in": "r²SCAN", "starting_structure": "a calculated one from the Alexandria database", "slab": {"atoms": 21, "thickness_A": 13.4, "surface_cell": {"a": 4.63, "b": 8.85, "gamma": 105.2}}}, "ground_state": {"method": "r²SCAN", "program": "dft", "energy_above_hull_meV_per_atom": 49, "magnetic_order": "none"}, "notes_on_the_results": {"notes": ["The cut breaks 15.2 Y–In (3.24 to 3.31 Å), 15.2 Y–Y (3.27 to 3.62 Å) and 5.1 Y–O (2.32 to 2.78 Å) bonds per nm², for the two new faces together.", "Another cut of this face, which the learned potential puts about as low or lower, wasn't calculated to the end or failed a check.", "The remaining notes are on the crystal's structure and ground state.", "Another structure of this formula, one from Alexandria in space group P2_1/m, lies 9 meV per atom below the crystal.", "The ground state's bands, in r²SCAN, touch or overlap only slightly, and that functional can close a real gap."]}, "run_times": {"this_property": ["The learned potential PET-OMat, first guess at the structure, which DFT may not use (7 atoms): 15 s on 4 vCPUs (AMD EPYC).", "The learned potential PET-OMat, screening and relaxations of candidate slabs, 3 runs (at most 112 atoms): from 41 s (1 face) to 4.7 min (14 faces) on 16 vCPUs (AMD EPYC), summing to 6.5 min.", "r²SCAN relaxation in a fixed cell, 6 runs (cell with vacuum): from 26 s (14 atoms, 64 k-points, 5 steps) to 3.8 min (56 atoms, 16 k-points, 6 steps) on 16 vCPUs (Intel Xeon), summing to 13 min.", "r²SCAN single point, 4 runs: from 46 s (14 atoms, 144 k-points, cell with vacuum) to 66 s (7 atoms, 1,260 k-points) on 4 vCPUs (Intel Xeon), summing to 3.9 min.", "r²SCAN single point, 8 runs: from 28 s (14 atoms, 720 k-points) to 3.3 min (42 atoms, 48 k-points, cell with vacuum) on 16 vCPUs (Intel Xeon), summing to 14 min.", "r²SCAN single point with band energies (14 atoms, 144 k-points, bands at 17 k-points, cell with vacuum): 32 s on 16 vCPUs (Intel Xeon).", "Together these used 9.3 vCPU-hours.", "These runs were for 6 cuts of its faces together."]}}